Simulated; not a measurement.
{"formula": "PdCu2Au", "space_group": "I4/mmm", "property": "plasma frequency and Fermi velocity", "method": {"name": "r²SCAN", "program": "The DFT code and BoltzTraP2 26.3.1", "known_error": "In our tests on 28 metals, its plasma frequencies missed the measured ones by 13% in the median and were mostly too high, most of all in the magnets Fe and FeSn, at 1.7 and 2.6 times the measured."}, "notes": ["BoltzTraP2 interpolated the bands from 330 irreducible k-points. The sums over the Fermi surface are at 300 K, without spin–orbit coupling. The plasma frequency is Drude's, unscreened. All electrons are taken to have one mean free path λ, which isn't calculated. Correlations that make electrons heavier are left out."], "values": {"plasma_frequency_eV": 7.01, "rms_fermi_velocity_1e5_m_per_s": 10.2, "resistivity_times_mean_free_path_1e-16_ohm_m2": 10.4, "lowest_plasma_frequency_eV": 6.63, "highest_plasma_frequency_eV": 7.7, "resistivity_times_mean_free_path_along_best_axis_1e-16_ohm_m2": 8.66, "resistivity_times_mean_free_path_along_worst_axis_1e-16_ohm_m2": 11.5}, "structure": {"cell": {"a": 4.001, "c": 6.909}, "sites": [["Pd", "2a", 0, 0, 0], ["Cu", "4d", 0, 0.5, 0.25], ["Au", "2b", 0, 0, 0.5]], "relaxed_in": "r²SCAN", "starting_structure": "a calculated one from the Open Quantum Materials Database"}, "ground_state": {"method": "r²SCAN", "program": "dft", "energy_above_hull_meV_per_atom": 0, "magnetic_order": "none"}, "notes_on_the_results": {"notes": ["The plasma frequency is 6.63 eV in the ab plane and 7.70 along c, with a root mean square of 7.01. On their own k-mesh, these sums have 0.25 states per eV and atom at the Fermi level.", "The resistivity times λ is 11.5 × 10⁻¹⁶ Ω m² in the ab plane and 8.66 along c, with a harmonic mean of 10.4."]}, "run_times": {"this_property": ["r²SCAN single point with band energies, 3 runs (4 atoms, 800 k-points): from 10 s (bands at 163 k-points) to 13 s (bands at 320 k-points) on 4 vCPUs (AMD EPYC), summing to 35 s.", "BoltzTraP2, band interpolation and Boltzmann transport, 2 runs (4 atoms, 3 bands): 6 s (163 irreducible k-points) and 8 s (330 irreducible k-points) on 4 vCPUs (AMD EPYC).", "Together these used 3.3 vCPU-minutes."]}}